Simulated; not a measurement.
{"material": "amorphous Al₅₉P₂₃Si₁₈ oxide", "nominal_atomic_percent": {"Al": 20.92, "O": 64.54, "P": 8.16, "Si": 6.38}, "how_its_cells_were_made": "The learned potential PET-MAD-S 1.6 cooled 6 melts of about 97 atoms (starting temperature 3400 to 4500 K) at 75 to 99 K/ps, with its pressure corrected to DFT's, to 45% of their starting temperature, and then to 300 K in a few ps. VASP, in r²SCAN+rVV10 without spin, then relaxed each glass's atoms and volume at 0 K. Springs kept the hot anions from pairing. So fast a quench leaves more disorder than a real glass has, and the composition may really crystallise or unmix.", "cell": "Number 3 of 6. One cell's values scatter about the glass's.", "atoms_in_the_cell": {"Al": 22, "O": 67, "P": 8, "Si": 7}, "structure": {"method": "A learned potential's quench, last relaxed in r²SCAN+rVV10 by our DFT code.", "cubic_cell_side_angstrom": 10.778, "positions_angstrom": {"Al": [[1.72, 4.41, 8.76], [10.31, 6.44, 2.09], [9.08, 10.53, 0.88], [10.38, 9.15, 9.11], [1.62, 4.32, 0.91], [4.92, 9.24, 5.1], [0.62, 6.66, 9.73], [7.04, 3.1, 2.33], [9.38, 4.53, 8.56], [3.47, 8.81, 1.55], [8.01, 7.34, 9.26], [1.34, 4.92, 4.16], [8.93, 2.13, 6.72], [9.89, 9.44, 3.44], [6.75, 3.31, 5.48], [9.8, 3.68, 4.03], [1.12, 0.06, 0.2], [0.12, 2.09, 9.54], [5.95, 5.62, 3.84], [5.95, 2.15, 8.17], [1.47, 1.8, 5.3], [5.14, 4.25, 10.5]], "O": [[9.72, 0.04, 2.43], [2.09, 5.99, 5.37], [5.38, 10.23, 3.78], [6.62, 4.01, 3.73], [8.12, 9.28, 8.94], [3.05, 2.8, 5.36], [3.16, 10.3, 8.56], [6.78, 4.17, 0.81], [5.07, 3.77, 6.6], [4.66, 10.09, 6.53], [3.57, 8.04, 5.07], [6.35, 1.55, 2.3], [4.49, 5.75, 4.83], [2.07, 1.01, 1.34], [3.96, 7.97, 9.32], [5.89, 1.83, 4.9], [0.65, 5.91, 0.64], [3.51, 4.57, 0.62], [10.69, 1.35, 6.22], [6.33, 8.24, 5.43], [10.48, 9.89, 5.06], [1.02, 0.67, 9.35], [9.01, 5.23, 7.0], [2.57, 9.55, 0.17], [8.09, 0.55, 10.33], [9.29, 3.73, 0.1], [10.51, 8.02, 2.68], [8.54, 7.16, 5.53], [7.31, 6.94, 7.68], [6.83, 7.48, 10.6], [5.1, 5.66, 2.31], [7.73, 9.32, 1.25], [0.19, 5.25, 8.67], [8.75, 5.96, 1.42], [10.25, 1.5, 0.39], [7.09, 6.92, 3.5], [10.44, 9.76, 10.77], [8.23, 9.12, 4.01], [2.43, 5.93, 9.25], [1.31, 3.38, 10.1], [1.3, 8.3, 9.13], [9.79, 7.49, 9.41], [6.06, 9.83, 10.24], [10.46, 5.31, 3.54], [6.55, 0.48, 8.35], [2.86, 9.9, 2.78], [4.23, 1.7, 7.42], [3.04, 7.16, 1.56], [10.52, 9.82, 7.51], [6.88, 5.31, 5.75], [5.41, 2.82, 9.63], [2.24, 0.52, 6.26], [0.64, 3.38, 4.76], [8.16, 5.43, 9.58], [5.24, 8.69, 1.43], [3.88, 1.42, 3.03], [7.28, 2.74, 7.19], [2.73, 3.68, 7.6], [8.67, 3.09, 5.22], [3.81, 6.56, 7.1], [0.53, 3.37, 1.9], [1.51, 1.01, 3.73], [9.78, 2.79, 8.3], [8.63, 0.34, 6.51], [8.88, 2.99, 2.52], [2.36, 4.96, 2.7], [5.06, 5.56, 9.34]], "P": [[6.49, 8.77, 0.59], [10.09, 10.64, 6.3], [7.88, 6.12, 6.54], [3.76, 3.05, 6.65], [3.49, 6.6, 5.57], [2.58, 0.64, 2.74], [7.52, 7.94, 4.55], [7.24, 10.47, 9.4]], "Si": [[3.59, 5.7, 1.89], [9.96, 2.81, 1.29], [8.19, 4.94, 0.36], [2.76, 9.03, 9.41], [3.91, 6.46, 8.75], [5.46, 1.04, 3.57], [3.49, 0.16, 7.13]]}}, "density": {"method": "The volume that VASP's r²SCAN+rVV10 gave after the learned potential's quench.", "known_error": "It was 4% from the measured density (root mean square) in 45 oxide glasses and dense films.", "g_per_cm3": 2.8}, "thermal_conductivity": {"method": "Calculated by the harmonic theory of Allen and Feldman, in r²SCAN+rVV10 without spin, by our plane-wave PAW DFT code. That relaxed the cell's atoms again at its volume, to 0.003 eV/Å, and found its force constants by perturbation theory, at 500 eV and Γ. They were interpolated to 4×4×4 wavevectors, with the long-ranged forces of the Born charges. A mode's diffusivity sums its couplings to the others by the heat flux, and we gave that sum's delta function a Gaussian's standard deviation of 1.5 meV, which is four spacings of the lower half of the modes. The modes have Bose–Einstein statistics, and the structure is frozen at every temperature. Anharmonicity, the long free paths of sound waves, any electrons' heat and a film's interfaces are left out.", "known_error": "It usually reads low, and it failed its check on films. For about 55 bulk oxide glasses at room temperature, it gave a median 0.8 of the measured value, and 0.65 to 1.1 for eight in ten. About a quarter of those were measured as diffusivities, which we multiplied by our own heat capacities. For 19 oxide and nitride films the median was 0.8 too, but that range was 0.5 to 1.6, and it predicted the changes between one laboratory's films no better than assuming none. In–Zn and In–Ga–Zn oxides read 0.45 to 0.75, and no oxide of Hf or Zr could be checked. Other temperatures are nearly unchecked, and the cold values can be much lower still, as Si₃N₄'s was at 100 K.", "cautions": ["Some of these results are doubtful; see the notes after them."], "at_300_k_w_per_m_k": 1.05, "along_x_y_and_z_at_300_k_w_per_m_k": [1.01, 1.07, 1.06], "by_temperature_w_per_m_k": {"100 K": 0.487, "150 K": 0.7, "200 K": 0.853, "250 K": 0.965, "300 K": 1.05, "400 K": 1.16, "500 K": 1.22, "600 K": 1.26}, "notes_on_the_results": {"cautions": ["In this cell, some interpolated modes away from Γ are imaginary, and are left out."]}}, "dielectric_response": {"method": "Perturbation theory in r²SCAN+rVV10 by our DFT code, on a shifted 2×2×2 mesh, with the ions' part from the harmonic modes at Γ. One soft mode can dominate that part in a cell.", "known_error": "These weren't themselves checked against measurements. In 356 oxide cells both constants were a median 2% above those of a method in VASP, whose static constant erred by about 25% against measured oxides. That one was 1.6 to 1.8 times too high for five of nine films with much La or Zr, and only 0.4 to 0.6 of the four highest measured constants, those of Nb₂O₅, SrTa₂O₆, LaLuO₃ and a bismuth borate.", "electronic_dielectric_constant": 2.53, "static_dielectric_constant": 6.58, "mean_born_charges_e": {"Al": 2.81, "O": -1.67, "P": 3.48, "Si": 3.16}}, "run_times": ["r²SCAN+rVV10 relaxation, perturbation theory with a field and Allen–Feldman sums in our DFT code (104 atoms): 495 s on 16 vCPUs (AMD EPYC)."]}